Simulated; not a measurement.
{"formula": "Mg2V2O7", "space_group": "P2_1/c", "property": "point defect", "of": {"defect": "F on O's site", "site": ["O", "4e", 0.3226, 0.6278, 0.652]}, "method": {"name": "HSE06 supercell at one k-point, with the atoms held where r²SCAN left them after a search in PBEsol, and corrected for its size", "program": "VASP 6.6.1, with our DFT code for the band gap and the permittivities, and pydefect 0.10.1 for the correction"}, "notes": ["Charges from +1 to −1 were calculated, in a supercell of 88 atoms whose images lie 10.5 Å apart. There, at one mean-value k-point, away from Γ, VASP relaxed eleven defect structures with PBEsol, and then, with r²SCAN, the best at each charge that the defect held. A relaxation stops, often at its first step in the second functional, once it is predicted to gain under 4 meV more in the first or 8 meV in the second, and that gain is counted. One that runs out of steps may have up to 50 meV left. The size correction (after Kumagai and Oba) uses a static permittivity of 7.2 to 9.2 by axis. Of three sites it is on the one that is lowest at a charge of +1, by 0.19 and 0.28 eV in PBEsol. Its other charges were started only there, and on another site its levels may differ. Of the seven sites that O has, only three were calculated.", "Only the nearest neighbours are listed, so longer bonds may be left out.", "In such a compound of V, HSE06's gap may be too wide as well as too narrow, and the levels' depths err with it.", "The remaining notes are on the crystal's structure and ground state.", "In our tests on thirteen oxides of pentavalent V, the gap in r²SCAN was from 13% narrower than the measured one to 30% wider, and more often wider."], "caution": "Some of these results are doubtful; see the notes after them.", "values": {"host_band_gap_eV": 4.78, "stable_charges": [1, 0], "further_charges_may_be_stable": true, "transition_levels": [{"charges": "+1/0", "above_valence_band_eV": 2.35, "below_conduction_band_eV": 2.44}]}, "structure": {"cell": {"a": 6.602, "b": 8.388, "c": 9.457, "beta": 100.71}, "sites": [["Mg", "4e", 0.1469, 0.1215, 0.4637], ["Mg", "4e", 0.3077, 0.1105, 0.1811], ["V", "4e", 0.1931, 0.02, 0.8143], ["V", "4e", 0.3595, 0.7419, 0.0308], ["O", "4e", 0.0288, 0.0781, 0.2472], ["O", "4e", 0.149, 0.6216, 0.9956], ["O", "4e", 0.1718, 0.1309, 0.9598], ["O", "4e", 0.2519, 0.1406, 0.6845], ["O", "4e", 0.3226, 0.6278, 0.652], ["O", "4e", 0.3917, 0.6297, 0.3767], ["O", "4e", 0.4295, 0.1307, 0.399]], "relaxed_in": "r²SCAN", "starting_structure": "a measured one from the Crystallography Open Database"}, "ground_state": {"method": "r²SCAN", "program": "our DFT code", "energy_above_hull_meV_per_atom": 0, "magnetic_order": "none"}, "notes_on_the_results": {"notes": ["VASP then ran HSE06 on three of the defect's structures and on the perfect cell, with the atoms held. Those are the states that were stable in r²SCAN or might become so, and the hybrid hasn't tested any other charge. The valence-band top is the perfect cell's highest level, moved by r²SCAN's step from its k-point to the true top, and the gap of 4.8 eV is HSE06's by our DFT code.", "The study in r²SCAN has these doubts. At a charge of −1, but for the move of the conduction-band bottom to HSE06's, electrons are bound hardly more deeply than in the perfect crystal, if at all, and may lie on the host. So that charge isn't counted. Whether a charge more negative than 0 is stable isn't known, since that turns on an energy that this method can't give. The hybrid ran only on its structures, so a level beside a charge of −1 isn't settled here either.", "As the Fermi level rises through the gap, the defect's charge goes from +1 to 0. (+1/0) lies 2.35 eV above the valence-band top and 2.44 eV below the conduction-band bottom. No negative state was found to be stable in the gap.", "Counting from the valence-band top, the study from r²SCAN's energies, in the same gap, has (+1/0) at 2.74 eV; (0/−1) at 4.77 eV. Not all of that study's levels are settled.", "At a charge of +1, it has 1 V at 1.79 Å and 1 Mg at 2.05 Å, where O had 1 V at 1.64 Å and 1 Mg at 2.02 Å. At a charge of 0, with one unpaired electron and 89% of the atoms' spin on one V, it has 1 V at 1.87 Å and 1 Mg at 1.97 Å, where O had 1 V at 1.64 Å and 1 Mg at 2.02 Å.", "At a charge of +1, HSE06 leaves a force of 1.0 eV/Å, net of any in the perfect cell, on an atom, so that state might gain up to some tenths of an eV by relaxing."], "on_the_method": {"known_error": "Twenty donors' levels were 0.13 eV from measured ones on average, but the eight deeper than 0.1 eV were 0.3 off and the worst 1.2."}}, "run_times": {"this_property": ["Our DFT code, r²SCAN single point (44 atoms, 24 k-points): 8 s on 16 vCPUs (AMD EPYC).", "Our DFT code, HSE06 single point with band energies (44 atoms, 12 k-points, bands at 3 k-points): 3.8 min on 16 vCPUs (AMD EPYC).", "Our DFT code, r²SCAN single point with band energies (44 atoms, 36 k-points, bands at 4 k-points): 12 s on 16 vCPUs (AMD EPYC).", "Our DFT code, r²SCAN DFPT Γ-point phonons, permittivity and Born charges with their ground state (44 atoms, 24 k-points, further k-points of its own for the field's response): 3.5 min on 16 vCPUs (AMD EPYC).", "pydefect, finite-size charge corrections, 13 runs: 2 to 3 s each on 4 vCPUs, summing to 32 s.", "Its runs, timed or not, include those on the perfect crystal, and the semilocal search for the defect's structures."]}}